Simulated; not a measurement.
{"property": "adsorption energy", "adsorbate": "AlEt3", "adsorbate_name": "triethylaluminium", "adsorbate_formula": "C6H15Al", "surface": "bare hexagonal La₂O₃(0001)", "series": ["Adsorption of compounds of Al on bare hexagonal La₂O₃(0001), changing the ligands", "Adsorption of AlEt3 on bare oxides, changing the oxide"], "definition": "The energy of the slab with one adsorbate, less those of the relaxed clean slab and the free adsorbate, so that a negative one means binding. It has no zero-point, thermal or spin–orbit term.", "method": "Plane-wave PAW DFT, with a dipole correction and Gaussian smearing of 0.01 eV, extrapolated to none. r²SCAN+rVV10 relaxed the slabs at a cutoff of 570 eV with the Γ point. rev-vdW-DF2, RPBE-D3, HSE06-D3 and ωB97M-V are self-consistent single points on those structures, at 510 eV (570 for ωB97M-V). D3 is the dftd3 library's, with zero damping for RPBE and Becke–Johnson damping for HSE06. The free adsorbate is in a box, at Γ, relaxed from a conformer that the learned potential OrbMol chose. The DFT code's cutoffs are the middle of a smooth edge, and its single points have its search for lower electronic states. The slab's runs have no spin, and that with the adsorbate was tested for a magnetic state.", "slab": "The slab was cut from the bulk crystal, with 2 layers of five planes, of which the lowest is held. Its back is bare and relaxed. Its cell has 54 O and 36 La, and one adsorbate on one side, which is 0.83 per nm².", "search": "The learned potential PET-MAD with D3 and another learned potential proposed poses from 240 starts and 48 further moves. DFT took a few steps in 10 trials, and went on to relax 4. The search was for the whole molecule, and didn't look for its reactions, whose products may lie much lower. Starts were put in contact, so a barrier may lie between the gas and a structure here.", "known_errors": "Against 25 measured energies of small molecules on bare MgO, TiO₂ and ZnO, r²SCAN+rVV10 passed our check. It missed them by 0.12 eV on average (20% of their mean), always binding too strongly, and changes between like cases by 0.08 eV (23%). The other methods' errors in the energies were 9% in rev-vdW-DF2, 17% in RPBE-D3, 24% in HSE06-D3 and 19% in ωB97M-V. None of those adsorbates had Al, so this case counts as unchecked. In 76 adsorptions of molecules on silicon and, less often, its oxide and nitride, mostly weak ones, the mean differences from our values corrected to CCSD(T) were 8% (0.05 eV) for r²SCAN+rVV10, 10% for rev-vdW-DF2, 12% for ωB97M-V, 15% for RPBE-D3 and 17% for HSE06-D3. In 70 random cases, two searches that were at least as thorough as this one differed by over 0.05 eV in five (by up to 1.2 eV, or about 50%), and in a sixth only one of them found a minimum with the molecule whole. So a lower structure is missed in a few per cent or more. In 25 cases, 1.3 to 2 times the area moved the energy by 0.02 eV on average (1%), and 0.19 at most. In 27 cases on nine crystalline faces, a slab half as thick again moved it by 0.01 eV on average (1%) and 0.08 at most, but on rutile TiO₂(110) the thickness moved it by up to 0.3 eV (12%).", "notes": ["The energies count from a single molecule, but its vapour can be largely dimers or larger clusters, from which it would bind less strongly."], "adsorption_energy_eV": {"r²SCAN+rVV10": -2.53, "rev-vdW-DF2": -2.11, "RPBE-D3": -1.99, "HSE06-D3": -2.86, "ωB97M-V": -2.57}, "agreement": "The 5 functionals agree on the sign. They span 0.87 eV, or 34% of r²SCAN+rVV10's value.", "log10_of_the_desorption_rate_per_s": {"about": "Only an estimate, which takes the binding energy for the barrier. Its prefactor of 1e16 per second is assumed, and could be off by two or three powers of ten. Each 0.1 eV of error in the energy is about another, and r²SCAN+rVV10 mostly binds too strongly, so the true rate is probably higher, and may lie outside the range. A reaction may come first.", "150 °C": {"r²SCAN+rVV10": -14, "range_over_the_functionals": [-18, -8]}, "300 °C": {"r²SCAN+rVV10": -6, "range_over_the_functionals": [-9, -1]}}, "in_r²SCAN+rVV10": {"geometry": {"about": "A bond here is a distance within 0.4 Å of the sum of two covalent radii, or 0.3 Å with H.", "binding": "Its Al is bonded to 1 O of the surface.", "bonds_to_the_surface": {"adsorbate Al (which had bonds to 3 C) to surface O (which had bonds to 3 La)": {"ang": [1.82], "bond_index_ICOBI": [0.56]}}, "height_of_its_lowest_Al_over_the_outermost_O_ang": 2.07, "its_most_changed_bonds_free_and_adsorbed_ang": {"Al–C": [[1.963, 2.015], [1.963, 2.015], [1.963, 2.014]]}, "angles_free_and_adsorbed_deg": {"at its bonded Al": [[119.9, 120.0, 120.1], [112.1, 112.1, 112.1]]}, "largest_move_in_the_slab_but_for_H_ang": {"O": 0.21}, "shortest_distance_to_its_periodic_images_ang": 5.44}, "parts_of_the_energy_eV": {"straining_the_slab": 0.29, "straining_the_adsorbate": 0.65, "between_its_periodic_images_without_the_slab": 0.0, "joining_the_two_in_those_shapes": -3.47}, "rVV10's_term_within_the_whole_eV": -0.62, "bader_charges_e": {"net_on_the_adsorbate's_atoms": 0.0, "at_its_closest_bonds_before_and_after": {"adsorbate Al (which had bonds to 3 C)": [2.32, 2.42], "surface O (which had bonds to 3 La)": [-1.38, -1.54]}}, "dipole_of_the_free_adsorbate_debye": 0.01, "shift_of_the_vacuum_level_on_adsorption_eV": 0.44, "other_relaxed_structures": [{"binding": "Its Al is bonded to 1 O of the surface; 1 of its C is bonded to 1 La of the surface.", "closest_bonds": ["adsorbate Al (which had bonds to 3 C) to surface O (which had bonds to 3 La), 1.82 Å", "adsorbate C (which had bonds to 1 C, 2 H and 1 Al) to surface La (which had bonds to 6 O), 3.10 Å"], "energy_from_the_same_zero_eV": -2.51}], "structure": {"about": "In Å, from the slab's nearest atom, with z along the outward normal.", "cell_ang": [[11.786, 0.0, 0.0], [-5.893, 10.207, 0.0], [0.0, 0.0, 31.0]], "adsorbate": ["Al 0.00 0.00 1.82", "C -0.48 -2.83 2.49", "C -1.22 -1.49 2.40", "H -1.14 -3.69 2.61", "H 0.16 -3.01 1.62", "H 0.21 -2.83 3.34", "H -1.59 -1.22 3.40", "H -2.17 -1.63 1.85", "C 2.69 1.01 2.49", "C 1.91 -0.31 2.40", "H 2.35 1.60 3.34", "H 3.77 0.86 2.60", "H 2.53 1.65 1.61", "H 2.50 -1.06 1.85", "H 1.86 -0.76 3.40", "C -2.21 1.83 2.49", "C -0.68 1.81 2.40", "H -2.69 1.37 1.62", "H -2.56 1.24 3.34", "H -2.63 2.84 2.60", "H -0.27 2.00 3.40", "H -0.33 2.70 1.84"], "nearest_atoms_of_the_slab": ["O 0.00 0.00 0.00", "O 1.96 3.41 -0.24", "O -3.93 -0.01 -0.24", "O 1.98 -3.40 -0.24", "La -0.01 2.31 -0.82", "La 2.00 -1.15 -0.82", "La -2.00 -1.16 -0.81", "O -1.98 3.44 -0.38", "O 3.97 0.00 -0.37", "O -1.99 -3.43 -0.37", "La 3.94 2.29 -0.80", "La -3.96 2.27 -0.80", "La 0.02 -4.56 -0.80"]}}, "orbital_levels_from_the_vacuum_eV": {"about": "A thin slab's edges differ from a thick crystal's, and may be those of either face. An empty level within 1.2 eV of the vacuum is left out.", "r²SCAN+rVV10": {"clean_slab_over_the_whole_zone": {"highest_filled": -5.74, "lowest_empty": -1.34}, "free_adsorbate": {"highest_filled": -5.91}, "clean_slab_on_the_mesh": {"highest_filled": -5.81, "lowest_empty": -1.34}, "with_the_adsorbate_on_the_mesh": {"highest_filled": -5.64, "lowest_empty": -1.79, "shares_of_those_on_the_adsorbate": [0.9, 0.01]}}, "HSE06": {"clean_slab_over_the_whole_zone": {"highest_filled": -6.36}, "free_adsorbate": {"highest_filled": -6.54}, "clean_slab_on_the_mesh": {"highest_filled": -6.44}, "with_the_adsorbate_on_the_mesh": {"highest_filled": -6.22, "lowest_empty": -1.48, "shares_of_those_on_the_adsorbate": [0.91, 0.01]}}}, "runs_below": "They are those on the slab with its adsorbate, and any that ran out of memory. The references' had like inputs, and are left out with their warnings. The first steps were stopped after six on purpose, which the DFT code can call a failure.", "run_times": ["relaxations with a learned potential, and not DFT (112 atoms): 13 s on one shared H100.", "search for poses with the learned potential PET-MAD-S 1.6.0 and D3 (112 atoms): 1,673 s on 16 vCPUs (AMD EPYC).", "r²SCAN+rVV10 first steps from several poses in the DFT code, 3 runs (112 atoms): 429 to 859 s each on 8 vCPUs (AMD EPYC, Intel Xeon).", "r²SCAN+rVV10 relaxation, 4 runs (112 atoms): 61 to 175 s each on 8 vCPUs (AMD EPYC, Intel Xeon).", "r²SCAN+rVV10 single point, 2 runs (112 atoms): 223 to 378 s each on 8 vCPUs (AMD EPYC, Intel Xeon).", "rev-vdW-DF2 and RPBE single points (112 atoms): 70 s on 8 vCPUs (Intel Xeon).", "HSE06 single point (112 atoms): 1,115 s on 8 vCPUs (Intel Xeon).", "run in the DFT code that needed more memory: 531 s on 8 vCPUs (AMD EPYC).", "ωB97M-V single point (112 atoms): 741 s on 16 vCPUs (AMD EPYC)."]}